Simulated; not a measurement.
{"formula": "Ba4SbSe2Br", "space_group": "I4/mmm", "property": "refractive index and optical absorption", "method": {"name": "r²SCAN+rVV10 by independent particles, moved to HSE06's gap, without excitons, local fields, phonons or spin–orbit coupling", "program": "dft", "known_error": "In our tests on 54 crystals with direct gaps over 1.2 eV, it missed the refractive index measured below the gap by 3% on average, while Abbe numbers were about a quarter too high, and absorption near the edge was often only half the measured."}, "notes": ["If p, d or f levels of Sb form a band edge, spin–orbit coupling mixes them, which can brighten a weak or forbidden transition, though not one that parity forbids, and can shrink the spread between polarisations.", "The onsets share the error of HSE06's gap. In our tests on 150 semiconductors to which it gave 1 to 4 eV, HSE06 missed the measured gap by 0.3 eV on average, and was up to about 1 eV too narrow in ionic ones.", "Coordinates of k are in the reciprocal axes of the conventional cell.", "The remaining notes are on the crystal's structure and ground state.", "Without spin–orbit coupling, a narrow gap in r²SCAN+rVV10 of a compound of Sb, Te, Hg or Tl can be too wide as well as too narrow.", "With spin–orbit coupling a gap in r²SCAN+rVV10 is usually too narrow, so it needn't be nearer the real one than the gap without."], "caution": "Some of these results are doubtful; see the notes after them.", "structure": {"cell": {"a": 6.749, "c": 13.541}, "sites": [["Ba", "4c", 0, 0.5, 0], ["Ba", "4e", 0, 0, 0.2461], ["Sb", "2a", 0, 0, 0], ["Se", "4d", 0, 0.5, 0.25], ["Br", "2b", 0, 0, 0.5]], "relaxed_in": "r²SCAN+rVV10", "starting_structure": "a calculated one from the Alexandria database"}, "values": {"refractive_index_at_long_wavelengths": 2.45, "electronic_permittivity": 6.02, "refractive_index_at_589_nm": 2.54, "refractive_index_at_589_nm_by_polarisation": {"across c": 2.56, "along c": 2.5}, "birefringence_at_long_wavelengths": 0.032, "birefringence_at_589_nm": 0.056, "abbe_number": null, "onset_of_direct_absorption_at_1_per_μm_eV": 1.2, "onset_above_band_gap_eV": 0.1, "onset_of_direct_absorption_at_10_per_μm_eV": 2.44, "direct_absorption_at_589_nm_per_μm": 8.4, "efficiency_of_an_ideal_solar_cell_0.5_μm_thick_by_direct_absorption_percent": 29.6}, "ground_state": {"method": "r²SCAN+rVV10", "program": "dft", "energy_above_hull_meV_per_atom": 34, "magnetic_order": "none"}, "notes_on_the_results": {"notes": ["Every transition is moved up by 0.35 eV, which makes the least direct gap 1.14 eV, as in HSE06. The band gap in HSE06 is 1.10 eV, and without phonons nothing is absorbed between the two.", "The transition across r²SCAN+rVV10's least direct gap, at the zone-boundary point k = (0, 0, 1), is weak: its Kane energy 2|p|²/m is 0.52 eV, as a mean over polarisations (0.00 across c and 1.6 along c). Several states lie at each end, and the Kane energy is summed over those at one end. The first transition at that point whose mean Kane energy is 1 eV or more lies 0.42 eV higher.", "Some polarisation reaches 1 per μm at 1.14 eV, and at 1.30 eV all of them do, a spread of 0.16 eV. By axis, it is first reached at 1.30 eV across c and 1.14 eV along c.", "Up to 8 eV, the mean ε₂, smoothed by 0.1 eV, has a peak of 6.7 at 5.9 eV.", "Light of 589 nm lies above the direct gap, so the index there is the real part of a complex one, which we haven't tested and which can change fast with the wavelength. The mean index rises by 0.0172 from 656 to 486 nm, for an Abbe number of 89.7, which doesn't count, since the crystal absorbs at or near those wavelengths.", "Sunlight (AM1.5G) offers 44.3 mA/cm² above the band gap of 1.10 eV, of which a film 500 nm thick on a mirror, with no reflection at its front, absorbs 40.2. With only the radiative loss of a perfect absorber with that gap, a film's efficiency would be 29.6%.", "Spin–orbit coupling, which is left out, narrows the least direct gap by 0.14 eV, and may move the onsets by as much."]}, "run_times": {"this_property": ["HSE06 single point with band energies (8 atoms, 75 k-points, bands at 4 k-points): 32 s on 16 vCPUs (Intel Xeon).", "r²SCAN+rVV10 single point with independent-particle optics (8 atoms, 147 k-points, 120 bands, k·p interpolation between the k-points): 1.7 min on 4 vCPUs (Intel Xeon).", "r²SCAN+rVV10 single point with independent-particle optics (8 atoms, 147 k-points, 1 k-point for the optics, 35 empty bands): 44 s on 4 vCPUs (Intel Xeon).", "Together these used 18 vCPU-minutes."]}}